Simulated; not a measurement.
{"film": "amorphous In–Ga–Zn oxide (In:Ga:Zn = 2:1:3)", "defect": "one added H", "method": "Plane-wave PAW DFT in VASP 6.6.1, with the potentials In_d, Ga_d_GW, Zn, O and H, at 450 eV, in a periodic amorphous cell of about 72 metal atoms, made self-consistent at the one k-point (¼, ¼, ¼). Each run begins with a rough one in PBEsol, which in a charged cell gives a BRMIX warning, as it starts from neutral atoms. Every run is a single point at a structure that r²SCAN relaxed in our DFT code, in a cell that a learned potential had quenched. A defect's structure is a minimum from a search about one site. It needn't be the lowest there, nor its charge the stable one. The cell has one defect for about 100 O, and a uniform background cancels any charge. Its O are matched to the perfect film's by the least movement, which also names any vacant site, and a distance from the defect is from the nearest of that site and its H. r²SCAN and LAK are meta-GGAs, and HSE06 is a screened hybrid. A shift is a core electron's binding energy, as XPS sees it, less its element's mean in the perfect cell. An initial-state shift has no hole, and is that of the depth of r²SCAN's 1s level, for the metals too. A shift with the hole comes from the cost in total energy of taking an electron from one atom's O 1s, In 3d, Ga 2p or Zn 2p shell and out of the cell, while the valence electrons relax, without spin, and the atoms and the other core electrons are held. That cost less the 1s level's depth is set against its mean over eight O, or two atoms of that metal, drawn at random from the perfect cell, and the difference is added to the initial-state shift. A defect's cell is aligned with the perfect one on the levels of the half of the atoms that lie furthest from the defect. The atoms described are any hydroxyl's O, the nearest metal to any H on metal and, where electrons are trapped, the nearby metal or pair of metals whose spheres gain most s electrons in r²SCAN. Beside an H, those must also match the metals that hold the electrons in our DFT code. If that leaves no O or no metal, the most changed one is added, which is that within 4 Å whose 1s level the defect moves most, up or down. In, Ga and Zn count as bonded to O within 2.65, 2.35 and 2.5 Å, and to H within 2.45, 2.2 and 2.25, and H to O within 1.3.", "film's_making": "The film is modelled by 7 cubic, periodic and stoichiometric cells of 162 atoms, with no surface and no hydrogen of their own. A learned potential cooled each from a melt, at 10 K/ps from 1,900 to 700 K, at no pressure. 3 more of this film's cells were dropped for beginning to crystallise. r²SCAN relaxed the cells to zero pressure, though a cube keeps a shear stress of about 1 GPa, and aged them: it put a vacancy (neutral, and +2) or a proton at each O, or a hydride beside each metal atom, relaxed, undid that and relaxed again, and kept any form that was over 0.04 eV lower with no O–O or metal–metal bond. A wider search can still find lower ones. A sputtered or ALD film isn't made so, and its structure may differ.", "known_errors": "An initial-state shift can have the wrong sign beside a defect: in our first 450 or so defects, r²SCAN's hole added 0.4 to 1.0 eV at a hydroxyl, and took 0.3 to 1.0 eV from a metal with trapped electrons, 0.2 ± 0.1 from a hydride's metal and 0.1 ± 0.2 from an O beside a vacancy. Beside a charged defect that was alone, with no free carriers, the shifts would be roughly 0.2 eV higher for each positive charge and lower for each negative one, which can be 100% of them, and that isn't added. The few drawn atoms leave the zero of the shifts with a hole unsure by about 0.04 eV, or 8% of a shift of 0.5 eV. In five defects' cells, a cutoff of 600 eV or four k-points moved r²SCAN's shifts by at most 0.01 eV, or 2% of their mean size. Between gases, such shifts were within about 5% of those of PySCF with all electrons, though each metal had only two or three gases. No larger cell was tried, and no second code has repeated a film.", "lab_check": "Against hydroxyls' measured O 1s shifts in eight crystalline hydroxides and oxyhydroxides, r²SCAN's were 14% (0.16 eV) off on average, mostly too small, which passes our bar of 25%. LAK's and HSE06's were 12% off. In amorphous InGaZnO₄, ZnGa₂O₄ and ZnAl₂O₄, seven separations of O 1s from a metal's line, less the same in that metal's own oxide, were 92% (0.23 eV) off in r²SCAN, which misses that bar, though the sources themselves scatter by 0.1 to 0.3 eV. The shifts of metal–metal bonds in GaSe and InSe had the right sign and were 33% too small, but are too few for a test. No shift at a vacancy or a hydride was checked.", "series": "XPS shifts: added H atoms in amorphous In–Ga–Zn oxide (In:Ga:Zn = 2:1:3)", "cell": {"name": "cell 7, site 115", "atoms_with_no_defect": "In24 Ga12 Zn36 O90", "side_Å": 12.76, "film's_density_g/cm³": 6.06}, "charge": "−1", "hydrogen_is": "a hydroxyl", "atoms_within_4_Å_of_the_defect_or_described_below,_by_their_numbers_in_this_cell,_xyz_in_Å": "H 162: 0.00 0.00 0.00; O 126: -0.28 0.27 -0.92; O 132: 0.16 -0.31 1.58; Zn 70: -2.10 0.31 -0.05; Zn 51: 0.33 -1.38 -1.85; Zn 67: 0.90 1.88 -1.26; O 82: 1.72 1.75 0.55; In 2: 2.31 -0.31 1.01; O 142: 2.05 -1.21 -0.91; In 1: 0.17 1.85 1.97; O 115: -1.76 1.91 1.11; O 89: -2.64 -1.44 0.41; Ga 32: -0.71 -1.40 2.78; O 143: -3.08 0.85 -1.70; O 159: -0.48 -3.17 -1.74; O 113: 2.29 -2.47 1.52; Zn 41: 2.79 -0.15 -2.45; O 86: -0.55 -1.06 -3.56; Zn 55: -2.34 -2.86 -0.82; O 108: 1.97 1.56 -2.88; In 23: 0.24 4.41 -1.49", "about_this_form": ["This form is a minimum in r²SCAN, but not in HSE06. Relaxing it in HSE06 in our DFT code led to another structure, with a move of 0.7 Å and a formation energy about 0.2 eV lower. All values here, HSE06's included, are at r²SCAN's structure.", "A wider search in r²SCAN has since found a lower form at this site and charge.", "Its H is bonded as at charge +1, and metals nearby trap the two further electrons. Except in Ga-rich films with no In, such forms nearly always lie over their site's form at +1 in HSE06, even with the Fermi level at the conduction edge.", "The film doesn't go back once this defect is undone, so its changes include a lasting rearrangement."], "atoms": [{"line": "O 1s of atom 126", "is": "a hydroxyl's O", "neighbours_(and_how_many_O_each_metal_has)": "Zn at 1.99 Å (4 O), Zn at 2.02 Å (4 O), Zn at 2.02 Å (3 O); H at 1.001 Å", "from_the_defect_Å": 1.0, "in_the_perfect_film": "Zn at 1.92 Å (4 O), Zn at 1.94 Å (4 O), Zn at 1.97 Å (5 O), Zn at 1.98 Å (4 O)", "moved_from_there_Å": 0.36, "initial-state_shift_in_r²SCAN_eV": 0.48, "of_which_the_change_from_the_perfect_film_eV": 0.99, "shift_with_the_hole_eV": {"r²SCAN": 1.06, "LAK": 1.15, "HSE06": 1.06}}, {"line": "In 3d of atom 23", "is": "a metal with a share of the trapped electrons", "neighbours": "O at 2.16, 2.17 and 2.19 Å; nearest metal Zn at 2.62 Å", "from_the_defect_Å": 4.66, "in_the_perfect_film": "O at 2.02, 2.12, 2.14, 2.14 and 2.24 Å; nearest metal Ga at 2.93 Å", "moved_from_there_Å": 0.97, "s_electrons_gained_in_r²SCAN": 0.17, "initial-state_shift_in_r²SCAN_eV": 0.42, "of_which_the_change_from_the_perfect_film_eV": 0.43, "shift_with_the_hole_eV": {"r²SCAN": -0.21, "LAK": -0.19, "HSE06": -0.22}}], "other_atoms_within_4_Å": {"columns": "the atom (and its neighbours), its distance from the defect in Å, its initial-state shift in r²SCAN, and the change in that from the perfect film, in eV", "rows": ["O 132 (In2Ga, was In2GaZn) 1.62 -0.27 -0.09", "Zn 70 (4 O, was 5 O) 2.13 -0.14 0.31", "Zn 51 (4 O) 2.33 0.08 0.01", "Zn 67 (3 O, was 4 O) 2.43 0.72 0.84", "O 82 (In2Zn2) 2.52 -0.12 -0.28", "In 2 (6 O, was 5 O) 2.54 0.13 0.10", "O 142 (InZn3) 2.55 -0.01 -0.07", "In 1 (5 O) 2.70 -0.04 -0.14", "O 115 (In2Zn) 2.82 0.15 0.18", "O 89 (Zn3) 3.04 -0.52 0.06", "Ga 32 (4 O) 3.19 -0.08 -0.13", "O 143 (Zn4) 3.62 0.09 0.35", "O 159 (InZn3) 3.65 0.06 -0.10", "O 113 (In2Zn2) 3.69 -0.18 -0.14", "Zn 41 (4 O) 3.72 -0.45 -0.01", "O 86 (In2Zn, was In2Zn2) 3.75 -0.39 -0.23", "Zn 55 (4 O) 3.78 -0.40 -0.05", "O 108 (InZn3) 3.83 0.08 -0.04"]}, "initial-state_shifts_in_r²SCAN_of_the_cell's_89_O_other_than_a_hydroxyl's": {"mean_change_from_the_perfect_film_of_the_10_within_4_Å_eV": -0.04, "greatest_eV": {"here": 0.95, "at_the_same_sites_in_the_perfect_film": 0.89}, "number_over_+0.8_eV": {"here": 2, "at_the_same_sites_in_the_perfect_film": 1}}, "rough_addition_to_the_shifts_beside_the_defect_if_it_were_alone,_with_no_background_or_free_carriers,_as_a_point_charge_in_the_film's_calculated_static_permittivity_eV": -0.19, "mean_seconds_for_one_hole_on_16_vCPUs,_with_the_last_two_starting_from_r²SCAN's_orbitals": {"the start in PBEsol": 260, "r²SCAN": 484, "LAK": 708, "HSE06": 2760}, "run_times": ["r²SCAN ground state, with core levels and field gradients, in VASP, 2 runs (162 to 163 atoms): 465 to 638 s each on 16 vCPUs (AMD EPYC, Intel Xeon).", "single points with a core hole in r²SCAN, then LAK, then HSE06, in VASP, 2 runs (163 atoms): 3,965 to 4,459 s each on 16 vCPUs (AMD EPYC, Intel Xeon).", "LAK ground state, with core levels and field gradients, in VASP (163 atoms): 1,079 s on 16 vCPUs (Intel Xeon).", "HSE06 ground state, with core levels and field gradients, in VASP (163 atoms): 2,651 s on 16 vCPUs (AMD EPYC)."]}